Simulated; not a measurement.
{"formula": "K2Er2HfSe6", "space_group": "C2/m", "property": "relaxed structure and formation energy", "method": {"name": "r²SCAN+rVV10", "program": "our DFT code"}, "notes": ["A learned potential took the relaxation's first steps, and DFT finished it. No distortion of lower symmetry was looked for, except any that an order of spins or orbitals brings, so the crystal may be unstable against one.", "The values with spin–orbit coupling rest on a further run, with no atom moved. All the others leave it out.", "The hull is built from a list of measured and predicted phases of these elements, in the same method. Most of those were relaxed by a learned potential and then loosely by DFT, which in a few left the potential's cell as it was.", "A label such as Se1 counts that element's sites, in the structure's order.", "The formation energy is relative to bcc K, hcp Er (taken without spin, though weak 5d moments would lower that metal by about 20 meV per atom in r²SCAN with 4f frozen), hcp Hf and trigonal Se.", "Our list of phases has no other structure of this formula, so none was compared.", "Er is calculated as trivalent, with its 4f electrons held in the core, so their moment and levels are left out. Its PAW file is pslibrary's, regenerated with an added f projector that was set by agreement with VASP.", "Holding 4f in the core leaves false steps in formation energy from one lanthanide to the next. The energy above the hull mostly cancels these steps. A frozen 4f shell overstates the lanthanides' contraction. In our r²SCAN tests against measured cells, insulators' volumes were typically 2% too large with Pr or Nd and 1 to 2% too small with Dy to Tm, against 0.5% too large with Y, La or Lu.", "The gap in r²SCAN+rVV10 is typically 20 to 30% too narrow, by our tests.", "With spin–orbit coupling a gap in r²SCAN+rVV10 is usually too narrow, so it needn't be nearer the real one than the gap without.", "Its values with spin–orbit coupling are our DFT code's without it, plus the changes that VASP finds in r²SCAN, since our DFT code can't add it with our PAW files that hold 4f electrons in the core."], "structure": {"cell": {"a": 6.947, "b": 11.959, "c": 8.048, "beta": 107.23}, "sites": [["K", "4g", 0, 0.1705, 0], ["Er", "4h", 0, 0.333, 0.5], ["Hf", "2c", 0, 0, 0.5], ["Se", "4i", 0.25, 0, 0.3001], ["Se", "8j", 0.2297, 0.1587, 0.7015]], "relaxed_in": "r²SCAN+rVV10", "before_relaxation": {"source": "a calculated one from the Alexandria database", "space_group": "C2/m", "cell": {"a": 7.021, "b": 12.076, "c": 8.222, "beta": 106.98}, "sites": [["K", "4g", 0, 0.1701, 0], ["Er", "4h", 0, 0.3329, 0.5], ["Hf", "2c", 0, 0, 0.5], ["Se", "4i", 0.2498, 0, 0.3034], ["Se", "8j", 0.2276, 0.1585, 0.6981]]}}, "values": {"formation_energy_eV_per_atom": -1.905, "energy_above_hull_meV_per_atom": 8, "band_gap_eV": 1.85, "gap_is_direct": false, "least_direct_gap_eV": 2.38, "density_g_per_cm3": 5.54, "volume_Å3_per_atom": 29.03, "magnetic_order_without_4f_moments": "none", "formation_energy_with_spin_orbit_eV_per_atom": -1.898, "band_gap_with_spin_orbit_eV": 1.68, "least_direct_gap_with_spin_orbit_eV": 2.32, "dimensions_of_bonding": 3, "is_polar": false, "nearest_neighbours_Å": {"Hf–Se": 2.69, "Er–Se": 2.82, "K–Se": 3.24}, "neighbours": {"K": "6 Se (2 at 3.24, 2 at 3.26 and 2 at 3.29 Å) [KSe₆ octahedron, angles 72 to 106°]", "Er": "6 Se (4 at 2.82 and 2 at 2.83 Å) [ErSe₆ octahedron, angles 84 to 93°]", "Hf": "6 Se at 2.69 Å [HfSe₆ octahedron]", "Se1": "1 Hf at 2.69 Å, 2 Er at 2.82 Å and 2 K at 3.24 Å", "Se2": "1 Hf at 2.69 Å, 2 Er at 2.82 and 2.83 Å and 2 K at 3.26 and 3.29 Å"}, "shortest_distances_of_other_pairs_Å": {"K–K": 3.96, "Er–Hf": 3.98, "Er–Er": 3.99}, "lowest_mixture_of_other_formulas": [{"formula": "KErSe2", "space_group": "R-3m", "share_of_atoms": 0.727, "formation_energy_eV_per_atom": -2.05, "structure_is_by_analogy": true}, {"formula": "HfSe2", "space_group": "P-3m1", "share_of_atoms": 0.273, "formation_energy_eV_per_atom": -1.545, "structure_is_from": "the Materials Project"}], "energy_above_that_mixture_meV_per_atom": 8}, "notes_on_the_results": {"notes": ["Through its 6 Se, Er shares edges with 3 Er and 3 Hf. Through its 6 Se, Hf shares edges with 6 Er. That count leaves out K.", "No moments survive from a start with parallel spins.", "The band gap is indirect, from Γ to the zone-boundary point k = (0, 1, 0). The least direct gap lies at the zone-boundary point k = (0, 1, 0). Here k is in the reciprocal axes of the conventional cell.", "In VASP's r²SCAN, the gap with spin–orbit coupling is 1.71 eV, against 1.88 eV without it. Its band edges weren't searched for again with spin–orbit coupling, so its gap with that may be too wide."], "on_the_method": {"known_error": "On compounds with a large volume per atom in our tests, it missed measured formation enthalpies by 0.06 eV per atom and volumes by 1.7% on average. Its competing phases and elements may have used any of our builds. Put on one zero, their energies agreed within 0.13 meV per atom in nine of ten, but about one magnetic run in fifty ended in another state."}}, "run_times": {"relaxation_and_ground_state": ["The learned potential PET-OMat, first guess at the structure, which DFT may not use (11 atoms): 9 s on 4 vCPUs (AMD EPYC).", "Our DFT code, r²SCAN+rVV10 single point (11 atoms, 30 k-points, spin-polarised): 37 s on 4 vCPUs (Intel Xeon).", "Our DFT code, r²SCAN+rVV10 single point (11 atoms, 135 k-points): 17 s on 16 vCPUs (Intel Xeon).", "Our DFT code, r²SCAN+rVV10 relaxation (11 atoms, 30 k-points, 5 steps): 9 s on 16 vCPUs (Intel Xeon).", "Our DFT code, r²SCAN+rVV10 single point with band energies (11 atoms, 30 k-points, bands at 77 k-points): 15 s on 16 vCPUs (Intel Xeon).", "Our DFT code, r²SCAN+rVV10 single point with band energies (11 atoms, 30 k-points, bands at 10 k-points): 22 s on 4 vCPUs (Intel Xeon)."]}}